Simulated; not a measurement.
{"material": "amorphous Si₄₈Al₃₃B₁₉ oxide", "family": "silicate glasses and oxynitrides", "design": {"base": "Si", "second": "B", "second_percent": 19, "third": "Al", "third_percent": 33, "fourth": null, "fourth_percent": 0, "nitrogen": 0}, "nominal_atomic_percent": {"Al": 12.04, "B": 6.93, "O": 63.5, "Si": 17.52}, "method": "One cell of this glass, which learned potentials quenched from the melt and DFT then relaxed. One cell's values scatter about the glass's. Springs kept the hot anions from pairing. So fast a quench leaves more disorder than a real glass has, and the composition may really crystallise or unmix. VASP then calculated the cells in r²SCAN+rVV10 at one k-point, without spin. A cell counts as relaxed if no force is over 0.15 eV/Å. A learned potential proposes how the ions follow a strain or a field, and directions in which it slides are pinned. That can leave one cell's modulus a fifth too high. The moduli are Voigt's averages, an upper bound. Neighbours are counted within 1.32 times the cation's usual distance to its three nearest anions, and their means are over the cations. The mean bond length averages each kind of bond's median. The formation energy is from the elements' crystals and molecules, whose runs had their own cutoff and k-meshes, with no correction. The electrons' responses are plain r²SCAN's. The spectrum is of independent electrons on a finer mesh, with the empty bands raised by HSE06's shift. Tauc's line is fitted where α is 30,000 to 200,000 per cm, and no gap is given where it ends well below the cells' lowest transitions. The index is at 633 nm, from ε∞ in a finite field, with that spectrum's dispersion.", "check_against_measurements": {"summary": "Against measurements on dense films and bulk glasses of oxides and oxynitrides, this method's mean error, and its root-mean-square error in a change, were: density 1% low and 5% (45 cases); Young's modulus 18% low and 21% (29 cases); index 1% high and 3% (34 cases); dielectric constant κ 3% low and 37% (76 cases); Tauc gap 13% low and 23% (31 cases, and 1 with no value). Over amorphous materials of all sorts, they were 1% high and 2% for 50 bond lengths, and 1% high and 13% for 53 coordination numbers. No formation energy or thermal conductivity was compared.", "properties": {"density": {"bar": "met", "least_change_taken_as_resolved": "12%"}, "Young's modulus": {"bar": "missed, with an error in a change of 21% (23% among films), against a bar of 11% and 64% for predicting no change", "least_change_taken_as_resolved": "26%"}, "refractive index": {"bar": "missed, with an error in a change of 4.1% among films, against a bar of 3.5% and 19% for predicting no change", "least_change_taken_as_resolved": "7%"}, "dielectric constant κ": {"bar": "missed, with an error in a change of 37% (45% among films), against a bar of 15% and 90% for predicting no change", "least_change_taken_as_resolved": "57%"}, "Tauc gap": {"bar": "missed, with an error in a change of 23%, against a bar of 9% and 39% for predicting no change", "least_change_taken_as_resolved": "26%"}, "mean bond length": {"bar": "missed, with an error in a change of 2.7% among films, against a bar of 2% and 22% for predicting no change", "least_change_taken_as_resolved": "4%"}, "mean coordination number": {"bar": "missed, with an error in a change of 13% (15% among films), against a bar of 10% and 69% for predicting no change", "least_change_taken_as_resolved": "17%"}}}, "atoms_in_the_cell": {"Al": 13, "B": 7, "O": 66, "Si": 18}, "density_g_per_cm3": 2.387, "youngs_modulus_gpa": 78.291, "mean_coordination": 3.921, "mean_bond_length_angstrom": 1.652, "formation_energy_ev_per_atom": -2.915, "bulk_modulus_gpa": 55.128, "shear_modulus_gpa": 30.986, "failures": [], "structure_from_the_learned_potential": {"cubic_cell_side_angstrom": 11.147, "positions_angstrom": {"Al": [[9.981, 5.974, 7.316], [5.68, 6.389, 2.964], [0.593, 5.3, 9.226], [7.637, 11.136, 5.173], [2.577, 0.935, 4.44], [4.358, 6.062, 6.365], [3.305, 9.967, 2.581], [7.363, 4.986, 5.469], [10.169, 8.187, 9.008], [2.841, 9.179, 6.078], [3.139, 7.349, 8.999], [7.799, 7.586, 4.09], [8.842, 0.497, 2.847]], "B": [[8.232, 3.035, 1.326], [4.814, 2.508, 3.627], [6.764, 2.058, 9.157], [5.845, 6.848, 8.966], [1.606, 9.692, 8.727], [0.595, 7.772, 6.004], [7.289, 8.643, 9.215]], "O": [[3.708, 7.379, 10.654], [0.127, 6.629, 6.218], [8.444, 1.81, 1.876], [9.813, 8.692, 0.929], [1.963, 6.165, 8.769], [8.946, 4.166, 1.703], [6.304, 7.901, 9.751], [1.14, 2.208, 7.919], [3.016, 2.148, 9.604], [9.962, 1.626, 8.561], [0.771, 1.554, 10.591], [5.031, 10.216, 2.255], [3.359, 10.977, 5.897], [7.709, 3.325, 5.131], [10.136, 10.549, 2.634], [5.678, 5.135, 1.813], [7.095, 3.175, 8.388], [7.076, 3.244, 0.583], [5.395, 2.522, 2.434], [4.353, 2.224, 6.594], [1.843, 6.569, 1.207], [2.188, 2.455, 5.137], [3.224, 4.724, 6.367], [5.914, 4.992, 6.601], [1.053, 8.951, 5.864], [4.074, 7.213, 2.373], [9.499, 11.031, 10.732], [10.808, 4.345, 7.916], [8.722, 10.29, 6.179], [4.49, 3.454, 0.169], [0.6, 4.202, 10.523], [3.3, 7.474, 5.978], [4.65, 4.105, 8.77], [7.429, 9.905, 0.974], [10.375, 6.465, 9.052], [9.627, 2.572, 10.874], [0.436, 9.139, 9.117], [7.174, 9.203, 8.013], [4.716, 6.906, 8.144], [5.496, 1.771, 9.507], [7.337, 8.135, 5.66], [4.429, 3.584, 4.343], [9.425, 8.06, 7.416], [1.875, 11.016, 8.861], [9.264, 8.211, 3.551], [6.585, 8.104, 2.834], [2.632, 8.929, 8.108], [6.645, 5.752, 8.971], [10.995, 5.569, 2.637], [3.316, 8.968, 4.149], [0.196, 3.068, 1.672], [10.126, 2.505, 6.228], [0.488, 8.2, 2.736], [2.028, 6.514, 3.865], [4.741, 6.393, 4.524], [7.197, 5.944, 3.994], [2.237, 0.086, 3.064], [8.607, 5.537, 6.477], [10.131, 3.457, 3.935], [2.716, 9.093, 1.224], [4.488, 1.233, 4.213], [6.146, 0.233, 6.023], [7.676, 1.169, 9.592], [8.564, 8.775, 9.902], [8.806, 1.17, 4.496], [7.401, 10.596, 3.436]], "Si": [[1.665, 1.411, 9.24], [6.104, 4.443, 8.154], [10.773, 2.718, 7.656], [10.363, 4.093, 2.486], [5.666, 3.66, 1.263], [8.201, 8.908, 6.76], [3.132, 7.572, 0.984], [3.417, 7.317, 4.139], [9.166, 2.709, 4.969], [6.502, 9.688, 2.343], [10.235, 8.947, 2.521], [4.377, 2.896, 9.816], [3.448, 3.327, 5.682], [8.815, 9.687, 0.164], [0.072, 2.887, 0.074], [4.707, 0.836, 5.85], [9.231, 1.299, 9.949], [1.016, 6.672, 2.593]]}}, "structure_relaxed_by_dft": {"cubic_cell_side_angstrom": 11.141, "positions_angstrom": {"Al": [[9.969, 5.977, 7.312], [5.68, 6.393, 2.961], [0.592, 5.301, 9.215], [7.635, 11.128, 5.171], [2.567, 0.925, 4.445], [4.357, 6.062, 6.366], [3.296, 9.966, 2.575], [7.355, 4.982, 5.463], [10.154, 8.183, 9.006], [2.833, 9.178, 6.08], [3.137, 7.35, 8.987], [7.795, 7.579, 4.083], [8.833, 0.496, 2.844]], "B": [[8.226, 3.028, 1.321], [4.81, 2.512, 3.633], [6.774, 2.053, 9.143], [5.842, 6.852, 8.969], [1.594, 9.689, 8.712], [0.584, 7.773, 5.998], [7.276, 8.645, 9.219]], "O": [[3.71, 7.376, 10.64], [0.112, 6.628, 6.208], [8.443, 1.8, 1.864], [9.808, 8.676, 0.928], [1.96, 6.169, 8.755], [8.94, 4.161, 1.707], [6.297, 7.902, 9.765], [1.15, 2.218, 7.905], [3.025, 2.142, 9.586], [9.985, 1.619, 8.565], [0.786, 1.556, 10.588], [5.02, 10.208, 2.248], [3.353, 10.965, 5.9], [7.686, 3.318, 5.128], [10.122, 10.535, 2.633], [5.676, 5.131, 1.818], [7.103, 3.174, 8.372], [7.071, 3.24, 0.576], [5.402, 2.523, 2.442], [4.346, 2.226, 6.603], [1.851, 6.558, 1.205], [2.179, 2.448, 5.138], [3.222, 4.727, 6.376], [5.911, 4.996, 6.594], [1.047, 8.95, 5.856], [4.077, 7.218, 2.372], [9.504, 11.025, 10.739], [10.799, 4.348, 7.91], [8.72, 10.289, 6.185], [4.484, 3.446, 0.176], [0.612, 4.202, 10.511], [3.301, 7.475, 5.971], [4.665, 4.109, 8.778], [7.426, 9.892, 0.973], [10.368, 6.461, 9.05], [9.63, 2.576, 10.871], [0.428, 9.13, 9.109], [7.157, 9.184, 8.007], [4.714, 6.91, 8.137], [5.506, 1.77, 9.506], [7.327, 8.143, 5.644], [4.419, 3.584, 4.352], [9.406, 8.045, 7.416], [1.864, 11.014, 8.837], [9.268, 8.189, 3.548], [6.582, 8.099, 2.831], [2.628, 8.923, 8.093], [6.653, 5.759, 8.96], [10.989, 5.569, 2.635], [3.306, 8.972, 4.143], [0.201, 3.069, 1.678], [10.102, 2.498, 6.232], [0.502, 8.196, 2.736], [2.032, 6.504, 3.866], [4.749, 6.396, 4.525], [7.196, 5.939, 3.989], [2.23, 0.09, 3.057], [8.599, 5.529, 6.47], [10.118, 3.465, 3.943], [2.709, 9.089, 1.217], [4.475, 1.233, 4.221], [6.147, 0.239, 6.021], [7.692, 1.165, 9.574], [8.56, 8.781, 9.892], [8.796, 1.169, 4.487], [7.394, 10.586, 3.436]], "Si": [[1.67, 1.413, 9.227], [6.115, 4.446, 8.146], [10.772, 2.72, 7.647], [10.359, 4.092, 2.49], [5.664, 3.655, 1.264], [8.19, 8.903, 6.755], [3.136, 7.569, 0.981], [3.42, 7.319, 4.142], [9.149, 2.706, 4.969], [6.494, 9.684, 2.339], [10.235, 8.933, 2.518], [4.381, 2.891, 9.815], [3.432, 3.326, 5.692], [8.813, 9.68, 0.164], [0.084, 2.888, 0.074], [4.701, 0.834, 5.859], [9.242, 1.295, 9.949], [1.025, 6.665, 2.594]]}}, "run_times": ["melt and quench on the learned potential PET-MAD-S 1.6 (with VASP's single points, to correct its pressure), 6 runs (96 to 104 atoms): 3,022 to 6,952 s each on 4 vCPUs (AMD EPYC, Intel Xeon).", "r²SCAN+rVV10 relaxation in VASP, 6 runs (96 to 104 atoms): 202 to 1,063 s each on 16 vCPUs (AMD EPYC, Intel Xeon).", "r²SCAN response to a field in VASP, 4 runs (96 to 104 atoms): 623 to 1,383 s each on 16 vCPUs (AMD EPYC, Intel Xeon).", "r²SCAN+rVV10 force constants in VASP, 4 runs (96 to 104 atoms): 396 to 669 s each on 16 vCPUs (AMD EPYC, Intel Xeon).", "r²SCAN+rVV10 elastic constants in VASP, 6 runs (96 to 104 atoms): 616 to 1,638 s each on 16 vCPUs (AMD EPYC, Intel Xeon).", "HSE06 levels in VASP, 4 runs (96 to 104 atoms): 116 to 195 s each on 16 vCPUs (AMD EPYC, Intel Xeon).", "r²SCAN optical spectrum in VASP, 4 runs (96 to 104 atoms): 351 to 752 s each on 16 vCPUs (AMD EPYC, Intel Xeon).", "r²SCAN response to a field in VASP (again, by damped steps, as the Born charges had missed their sum rule), 3 runs (96 to 104 atoms): 858 to 1,808 s each on 16 vCPUs (AMD EPYC, Intel Xeon)."]}